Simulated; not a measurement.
{"formula": "HfS2", "space_group": "P-3m1", "property": "a dopant's or impurity's charge states, levels and formation energy", "of": {"defect": "Ni on Hf's site"}, "series": ["Guests on Hf's site in HfS2 (P-3m1)", "Ni on Hf's site in different crystals"], "results": {"r²SCAN+rVV10": {"method": {"name": "r²SCAN+rVV10 supercell at one k-point, searched from several starting structures in PBEsol, corrected for its size, and set against HSE06's band edges, with the energies of the states that are stable or nearly so from a larger supercell of 108 atoms at four k-points", "program": "VASP 6.6.1 for the supercells and the alignment of the band edges, and our DFT code for the host's permittivities, gap in HSE06 and competing phases, with our own scripts for the search, the relaxations and the size correction", "known_error": "As it's run here, against 45 measured levels of 3d metals on a site (19 in Si or Ge), this method was 0.21 eV off on average, or 17% of the gap (101% at worst), and mostly too high, where guessing mid-gap is 24% off. Any that it didn't find in the gap (8) count as at its edge. That missed our pass mark, since it often mistook the change from one guest to another. As it's run here, 30 levels of 3d metals were 0.19 eV from measured ones on average, or 22% of their mean depth, and mostly too high. Any that it didn't find in the gap (1) count as at its edge. The tests of the method as it's run here weren't blind: the calculation, and our rules for which values count, were refined after results on those cases had been seen, though nothing was fitted to them. With earlier builds and no larger supercell, a blind test passed our mark on 28 levels of Ti to Cu, nearly all in tetrahedral semiconductors, whose depths were 0.18 eV from measured ones on average (21% of the mean depth), though both in gaps of over 3.5 eV were 0.8 eV too high. Formation energies were checked only for 8 interstitial 3d metals in Si, and were 0.43 eV (16%) from measured ones on average, and mostly too low.", "formation_energies": "They are VASP's, all lowered by 0.12 eV, which is our DFT code's difference from it on single points at a charge of −1, each with its own elements. That is because VASP's PAW files here are lighter."}, "values": {"host_band_gap_in_HSE06_eV": 1.85, "stable_charges": [0, -1, -2], "transition_levels": [{"charges": "0/-1", "above_valence_band_eV": 0.79, "below_conduction_band_eV": 1.07}, {"charges": "-1/-2", "above_valence_band_eV": 0.94, "below_conduction_band_eV": 0.92}], "formation_energy_with_fermi_level_at_valence_band_top_eV": {"+2": 2.0, "+1": 2.15, "0": 1.68, "-1": 2.47, "-2": 3.4}, "formation_energy_with_fermi_level_in_mid_gap_eV": 1.54, "growth_for_these_energies": {"favours_the_defect": "most", "chemical_potentials_from_elements_at_0_K_eV": {"Ni": -0.71, "Hf": -4.71}, "in_equilibrium_with": ["solid NiS₂ from the Materials Project"]}, "unpaired_electrons": {"0": 0, "-1": 1, "-2": 2}, "capture_of_a_carrier": {"check_of_the_relaxation_energy": {"method": "r²SCAN+rVV10 in VASP, on its own structures, corrected for each cell's size", "in_the_first_supercell_at_one_k_point_eV": 0.54}, "charge_before": -2, "captures": "hole", "zero_phonon_line_eV": 0.94, "relaxation_energy_eV": 0.54, "mean_phonon_energy_meV": 22, "huang_rhys_factor": 24.2, "classical_barrier_to_nonradiative_capture_eV": 0.07, "emission_peak_if_radiative_eV": null, "emission_width_at_300_K_eV": null}}, "bader_charges": {"method": "Bader's partition of r²SCAN+rVV10's density in our DFT code, on VASP's structures and spins, in units of e. They are usually much smaller than formal charges.", "by_the_cell's_charge": {"0": {"guest": 0.82, "atom_that_it_replaces": 2.25, "nearest_neighbours": [{"element": "S", "count": 6, "mean_charge": -0.88, "in_the_perfect_crystal": -1.12}]}, "−1": {"guest": 0.85, "atom_that_it_replaces": 2.25, "nearest_neighbours": [{"element": "S", "count": 6, "mean_charge": -0.97, "in_the_perfect_crystal": -1.12}]}, "−2": {"guest": 0.89, "atom_that_it_replaces": 2.25, "nearest_neighbours": [{"element": "S", "count": 6, "mean_charge": -1.07, "in_the_perfect_crystal": -1.12}]}}}, "second_code": {"method": "Our DFT code repeated the stable states in r²SCAN+rVV10 as single points on VASP's structures and spins, with its own PAW files and its own energies of the elements. It then searched each for a lower electronic state, with the spin free and the atoms held. The structures, the band edges, any change in a larger supercell and any hydrogen-like estimate are taken from the first calculation, so those aren't checked.", "levels_above_valence_band": {"(0/−1)": {"VASP_eV": 0.79, "dft_eV": 0.76, "difference_as_percent_of_the_gap": -1.3}, "(−1/−2)": {"VASP_eV": 0.94, "dft_eV": 0.91, "difference_as_percent_of_the_gap": -1.7}}, "formation_energy_from_the_elements_in_mid_gap": {"VASP_eV": 5.66, "dft_eV": 5.54, "difference_as_percent": -2.1}, "search_by_charge": {"0": "It found no state more than 0.05 eV lower.", "−1": "It found no state more than 0.05 eV lower.", "−2": "It found no state more than 0.05 eV lower."}}, "g0w0": {"method": "Our DFT code ran G₀W₀ from r²SCAN, without spin–orbit coupling, on the host's own cell, with a k-mesh of 5×5×3, and on the defect's closed shells, with the supercell's 54 sites and one k-point. A closed shell's quasiparticle gives the level with the atoms held, and our own code corrects that for the cell's size, taking its charge as a point. VASP's energy of the relaxation that follows is added where an electron leaves, and subtracted where one arrives. A level that takes several electrons at once is the mean of its steps. These levels weren't converged in the cell's size or checked against measurements, and a d or f level can depend strongly on the functional from which G₀W₀ starts.", "host's_gap_eV": 2.15, "levels": {"(0/−1)": {"r²SCAN+rVV10's_level_as_percent_of_HSE06's_gap": 42, "G₀W₀'s_level_above_its_valence_band_eV": 0.96, "as_percent_of_its_gap": 45, "steps": [{"from_charge": 0, "to_charge": -1, "G₀W₀'s_level_with_the_atoms_held_eV": 1.52, "r²SCAN+rVV10's_relaxation_energy_eV": 0.54, "change_in_a_larger_supercell_eV": -0.02}]}}}}, "HSE06": {"method": {"name": "HSE06 supercell at one k-point, with the atoms relaxed from where r²SCAN+rVV10 left them after a search in PBEsol, and also from where the other hybrid did, and corrected for its size, with r²SCAN+rVV10's changes of energy in a larger supercell of 108 atoms at four k-points", "program": "Our DFT code, after the semilocal runs in VASP 6.6.1, with our own scripts for the search, the relaxations and the size correction", "known_error": "As it's run here, against 45 measured levels of 3d metals on a site (19 in Si or Ge), this method was 0.18 eV off on average, or 16% of the gap (101% at worst), where guessing mid-gap is 24% off. Any that it didn't find in the gap (7) count as at its edge. That missed our pass mark, since it often mistook the change from one guest to another. As it's run here, 30 levels of 3d metals were 0.18 eV from measured ones on average, or 21% of their mean depth. Any that it didn't find in the gap (5) count as at its edge. The tests of the method as it's run here weren't blind: the calculation, and our rules for which values count, were refined after results on those cases had been seen, though nothing was fitted to them."}, "values": {"host_band_gap_eV": 1.86, "stable_charges": [0, -1, -2], "transition_levels": [{"charges": "0/-1", "above_valence_band_eV": 0.5, "below_conduction_band_eV": 1.37}, {"charges": "-1/-2", "above_valence_band_eV": 0.66, "below_conduction_band_eV": 1.2}], "capture_of_a_carrier": {"check_of_the_relaxation_energy": {"method": "r²SCAN+rVV10 in VASP, on its own structures, corrected for each cell's size", "in_the_first_supercell_at_one_k_point_eV": 0.53, "in_108_atoms_with_four_k_points_eV": 0.54}, "charge_before": -1, "captures": "electron", "zero_phonon_line_eV": 1.2, "relaxation_energy_eV": 0.58, "mean_phonon_energy_meV": 30, "huang_rhys_factor": 19.5, "classical_barrier_to_nonradiative_capture_eV": 0.16, "emission_peak_if_radiative_eV": 0.62, "emission_width_at_300_K_eV": 0.43}}}, "DD-RSH-CAM": {"method": {"name": "DD-RSH-CAM supercell at one k-point, with the atoms relaxed from where r²SCAN+rVV10 left them after a search in PBEsol, and also from where the other hybrid did, and corrected for its size, with r²SCAN+rVV10's changes of energy in a larger supercell of 108 atoms at four k-points", "program": "Our DFT code, after the semilocal runs in VASP 6.6.1, with our own scripts for the search, the relaxations and the size correction", "known_error": "As it's run here, against 42 measured levels of 3d metals on a site (19 in Si or Ge), this method was 0.23 eV off on average, or 19% of the gap (89% at worst), where guessing mid-gap is 24% off. Any that it didn't find in the gap (7) count as at its edge. That missed our pass mark, since it often mistook the change from one guest to another. It gave no value for 3 more. As it's run here, 27 levels of 3d metals were 0.44 eV from measured ones on average, or 51% of their mean depth. We count that as a miss. Any that it didn't find in the gap (7) count as at its edge. It gave no value for 3 more, which may be the harder ones. The tests of the method as it's run here weren't blind: the calculation, and our rules for which values count, were refined after results on those cases had been seen, though nothing was fitted to them."}, "values": {"host_band_gap_eV": 2.07, "stable_charges": [0, -1, -2], "transition_levels": [{"charges": "0/-1", "above_valence_band_eV": 0.37, "below_conduction_band_eV": 1.7}, {"charges": "-1/-2", "above_valence_band_eV": 0.39, "below_conduction_band_eV": 1.68}], "capture_of_a_carrier": {"check_of_the_relaxation_energy": {"method": "r²SCAN+rVV10 in VASP, on its own structures, corrected for each cell's size", "in_the_first_supercell_at_one_k_point_eV": 0.53, "in_108_atoms_with_four_k_points_eV": 0.54}, "charge_before": -1, "captures": "electron", "zero_phonon_line_eV": 1.68, "relaxation_energy_eV": 0.4, "mean_phonon_energy_meV": 26, "huang_rhys_factor": 15.5, "classical_barrier_to_nonradiative_capture_eV": 1.02, "emission_peak_if_radiative_eV": 1.28, "emission_width_at_300_K_eV": 0.35}}}}, "formation_energy_from_the_elements_in_mid_gap": {"about": "The guest comes from its element at 0 K, and any atom that it replaces returns to its own, so no compound limits their chemical potentials. The Fermi level is in the middle of HSE06's gap, and each method has its own lowest charge there. The elements have r²SCAN's structures and magnetic orders in each method, but for weak moments and moves worth under 0.05 eV, and any change that r²SCAN found in a larger supercell is added in each. Unless it's noted otherwise, the r²SCAN and rev-vdW-DF2 values are VASP's, shifted by our DFT code's difference from it on single points in r²SCAN. The HSE06 value comes from the same code and supercells as its levels, with no dispersion forces. The rev-vdW-DF2 value comes from single points in VASP on r²SCAN's structures and spins, at each charge within 0.5 eV of the lowest in r²SCAN. HSE06's and rev-vdW-DF2's formation energies haven't been checked against measurements. The charge in mid-gap is −1 in r²SCAN+rVV10, −2 in HSE06, 0 in rev-vdW-DF2. HSE06's value rests on elemental Hf and Ni, and a hybrid is poorly suited to a magnetic metal.", "r²SCAN+rVV10": {"program": "VASP, shifted towards our DFT code", "charge": -1, "energy_eV": 5.54}, "HSE06": {"program": "our DFT code", "charge": -2, "energy_eV": 4.95, "by_charge_with_fermi_level_at_valence_band_top_eV": {"0": 5.65, "−1": 6.15, "−2": 6.81}}, "rev-vdW-DF2": {"program": "VASP, shifted towards our DFT code", "charge": 0, "energy_eV": 5.2}, "agreement": {"on_the_sign": "they agree", "spread_eV": 0.59, "spread_as_percent_of_the_mean_size": 11}}, "explaining_quantities": {"about": "These are for the first supercell, and the charges that came out stable, except those whose energy is only an estimate. Each functional relaxes from the last one's structure, and stops once it's predicted to gain under 8 meV more (16 in r²SCAN, after its first step), so distances may be a few hundredths of an Å off its own minimum, or still the last one's. One k-point can split bonds that should be equal, by as much as 6% for a soft centre in a narrow gap, and so a splitting of that size doesn't show a real distortion. A guest's move off its site may be false too. Orbitals are Kohn–Sham ones at the supercell's one k-point, which misses the band edges, and count from that functional's own valence-band top with no correction for the cell's charge, so they aren't transition levels. The nearest atoms needn't all be bonded.", "host_band_edges_on_r²SCAN+rVV10's_structure_with_the_mean_potentials_aligned": {"r²SCAN+rVV10": {"valence_band_top_eV": 0.0, "conduction_band_bottom_eV": 1.35}, "HSE06": {"valence_band_top_eV": -0.3, "conduction_band_bottom_eV": 1.55}}, "host_static_permittivity_in_r²SCAN_principal_values": [5.4, 35.5, 35.5], "r²SCAN+rVV10": {"moments_and_shares": "within VASP's atomic spheres", "nearest_atoms_of_the_replaced_atom_Å": {"S": [2.54, 2.54, 2.54, 2.54, 2.54, 2.54]}, "by_charge": {"0": {"nearest_atoms_Å": {"S": [2.33, 2.33, 2.34, 2.34, 2.34, 2.34]}, "guest_off_its_site_Å": 0.0, "largest_move_of_a_host_atom_Å": 0.21, "the_cell's_moment_μB": 0, "highest_filled_orbital": {"eV": -0.15, "percent_on_the_guest": 1}, "lowest_empty_orbital": {"eV": 0.73, "percent_on_the_guest": 46}}, "-1": {"nearest_atoms_Å": {"S": [2.33, 2.33, 2.35, 2.35, 2.56, 2.56]}, "guest_off_its_site_Å": 0.0, "largest_move_of_a_host_atom_Å": 0.21, "the_cell's_moment_μB": 1, "moment_on_the_guest_μB": 0.79, "highest_filled_orbital": {"eV": 0.33, "percent_on_the_guest": 33}, "lowest_empty_orbital": {"eV": 1.08, "percent_on_the_guest": 42}}, "-2": {"nearest_atoms_Å": {"S": [2.47, 2.47, 2.49, 2.49, 2.5, 2.5]}, "guest_off_its_site_Å": 0.0, "largest_move_of_a_host_atom_Å": 0.09, "the_cell's_moment_μB": 2, "moment_on_the_guest_μB": 1.39, "highest_filled_orbital": {"eV": 0.72, "percent_on_the_guest": 31}, "lowest_empty_orbital": {"eV": 1.38, "percent_on_the_guest": 0}}}}, "HSE06": {"moments_and_shares": "Hirshfeld's and Voronoi's, in our DFT code", "nearest_atoms_of_the_replaced_atom_Å": {"S": [2.54, 2.54, 2.54, 2.54, 2.54, 2.54]}, "by_charge": {"0": {"nearest_atoms_Å": {"S": [2.32, 2.33, 2.33, 2.33, 2.33, 2.33]}, "guest_off_its_site_Å": 0.0, "largest_move_of_a_host_atom_Å": 0.22, "the_cell's_moment_μB": 0, "highest_filled_orbital": {"eV": -0.14, "percent_on_the_guest": 1}, "lowest_empty_orbital": {"eV": 1.43, "percent_on_the_guest": 33}}, "-1": {"nearest_atoms_Å": {"S": [2.34, 2.34, 2.36, 2.36, 2.58, 2.58]}, "guest_off_its_site_Å": 0.0, "largest_move_of_a_host_atom_Å": 0.21, "the_cell's_moment_μB": 1, "moment_on_the_guest_μB": 1.06, "highest_filled_orbital": {"eV": 0.09, "percent_on_the_guest": 8}, "lowest_empty_orbital": {"eV": 1.41, "percent_on_the_guest": 22}}, "-2": {"nearest_atoms_Å": {"S": [2.5, 2.5, 2.51, 2.51, 2.51, 2.51]}, "guest_off_its_site_Å": 0.0, "largest_move_of_a_host_atom_Å": 0.08, "the_cell's_moment_μB": 2, "moment_on_the_guest_μB": 1.53, "highest_filled_orbital": {"eV": 0.46, "percent_on_the_guest": 11}, "lowest_empty_orbital": {"eV": 1.89, "percent_on_the_guest": 0}}}}, "DD-RSH-CAM": {"moments_and_shares": "Hirshfeld's and Voronoi's, in our DFT code", "nearest_atoms_of_the_replaced_atom_Å": {"S": [2.54, 2.54, 2.54, 2.54, 2.54, 2.54]}, "by_charge": {"0": {"nearest_atoms_Å": {"S": [2.41, 2.43, 2.46, 2.47, 2.48, 2.48]}, "guest_off_its_site_Å": 0.17, "largest_move_of_a_host_atom_Å": 0.22, "the_cell's_moment_μB": 0, "moment_on_the_guest_μB": 1.62, "highest_filled_orbital": {"eV": -0.14, "percent_on_the_guest": 2}, "lowest_empty_orbital": {"eV": 0.85, "percent_on_the_guest": 6}}, "-1": {"nearest_atoms_Å": {"S": [2.43, 2.43, 2.45, 2.45, 2.59, 2.59]}, "guest_off_its_site_Å": 0.0, "largest_move_of_a_host_atom_Å": 0.12, "the_cell's_moment_μB": 1, "moment_on_the_guest_μB": 1.66, "highest_filled_orbital": {"eV": 0.08, "percent_on_the_guest": 2}, "lowest_empty_orbital": {"eV": 0.95, "percent_on_the_guest": 7}}, "-2": {"nearest_atoms_Å": {"S": [2.53, 2.53, 2.54, 2.54, 2.54, 2.54]}, "guest_off_its_site_Å": 0.0, "largest_move_of_a_host_atom_Å": 0.08, "the_cell's_moment_μB": 2, "moment_on_the_guest_μB": 1.76, "highest_filled_orbital": {"eV": 0.29, "percent_on_the_guest": 3}, "lowest_empty_orbital": {"eV": 2.11, "percent_on_the_guest": 0}}}}}, "structure": {"host": {"relaxed_in": "r²SCAN+rVV10", "relaxed_by": "our DFT code", "cell": {"a": 3.63, "c": 5.88}, "sites": [["Hf", "1a", 0, 0, 0], ["S", "2d", "1/3", "2/3", 0.2446]], "starting_structure": "a calculated one from the Materials Project"}, "defect_in_r²SCAN+rVV10": {"supercell_vectors_Å": [[10.891, 0.0, 0.0], [5.446, 9.432, 0.0], [0.0, 0.0, 11.76]], "the_16_nearest_atoms_from_the_guest_by_charge_Å": {"0": [["S", 0.0, -1.91, -1.33], ["S", -1.65, -0.96, 1.34], ["S", 1.66, -0.96, 1.34], ["S", 1.66, 0.96, -1.34], ["S", -1.66, 0.96, -1.34], ["S", 0.0, 1.92, 1.34], ["Hf", -3.59, 0.0, 0.0], ["Hf", 1.8, 3.11, 0.0], ["Hf", 3.59, 0.0, 0.0], ["Hf", -1.8, -3.12, 0.0], ["Hf", -1.8, 3.12, 0.0], ["Hf", 1.8, -3.12, 0.0], ["S", 0.0, 4.2, -1.42], ["S", -3.64, 2.1, 1.43], ["S", -3.64, -2.1, -1.42], ["S", 0.0, -4.2, 1.42]], "-1": [["S", -1.66, -0.98, 1.31], ["S", 1.66, 0.97, -1.31], ["S", 1.67, -0.99, 1.32], ["S", -1.67, 0.99, -1.32], ["S", 0.0, 2.09, 1.48], ["S", 0.0, -2.09, -1.48], ["Hf", 3.56, -0.02, 0.01], ["Hf", -3.56, 0.01, -0.01], ["Hf", 1.75, 3.11, 0.09], ["Hf", -1.76, -3.12, -0.09], ["Hf", -1.77, 3.13, 0.08], ["Hf", 1.78, -3.13, -0.09], ["S", 0.0, 4.2, -1.39], ["S", 0.0, -4.2, 1.39], ["S", 3.65, 2.09, 1.44], ["S", -3.65, 2.09, 1.44]], "-2": [["S", 0.0, 2.04, 1.4], ["S", 0.0, -2.04, -1.4], ["S", 1.78, -1.02, 1.41], ["S", -1.78, 1.02, -1.41], ["S", -1.78, -1.03, 1.42], ["S", 1.78, 1.03, -1.42], ["Hf", -1.77, 3.07, -0.01], ["Hf", 1.77, -3.07, 0.0], ["Hf", 1.78, 3.07, -0.01], ["Hf", -1.78, -3.07, 0.01], ["Hf", 3.55, 0.0, 0.0], ["Hf", -3.55, 0.0, 0.0], ["S", 3.64, 2.11, 1.42], ["S", -3.65, 2.11, 1.42], ["S", 0.0, -4.21, 1.43], ["S", 3.64, -2.1, -1.43]]}}}, "notes": {"on all the methods": ["Charges from +2 to −4 were calculated, in a supercell of 54 atoms whose images lie 10.9 Å apart. There, at one mean-value k-point, away from Γ, VASP relaxed 84 defect structures with PBEsol, and then, with r²SCAN+rVV10, the best at each charge that the defect held. A relaxation stops, often at its first step in the second functional, once it is predicted to gain under 4 meV more in the first or 8 meV in the second (16 after its first step), and that gain is counted. One that runs out of steps may have up to 50 meV left. The size correction (after Kumagai and Oba) uses a static permittivity of 5 to 36 by axis. Of the structures in PBEsol, 36 began from random distortions, at charges of +2, +1, 0, −1 and −2, and 22 of these came to no usable end. Where PBEsol left other forms near the best there, the lowest few were relaxed in r²SCAN+rVV10 too. Last, five in PBEsol began from the best structure of a nearby charge. That stage found no clearly lower state that is counted.", "Only the nearest neighbours are listed, so longer bonds may be left out.", "Every value leaves out spin–orbit coupling, which in r²SCAN+rVV10 hardly changes the host's gap.", "The host was relaxed with its symmetry kept. On a coarser k-mesh that both codes took, VASP's gap with the supercell's PAW files differs from our DFT code's in HSE06 by −0.019 eV (−1.0%), and in DD-RSH-CAM by −0.070 eV (−3.4%). The conduction-band bottom is set by our DFT code's gap, so depths below it from VASP's cells would change by as much against VASP's own.", "DD-RSH-CAM's share of exact exchange comes from the electronic permittivity in r²SCAN, and wasn't made self-consistent. Fitted to the screening in the random-phase approximation on r²SCAN's bands, its inverse range is 1.31 Å⁻¹.", "The search can still miss a lower structure. In 91 settled defects of a random sample, twelve further random starting structures at each charge that they held lowered the least energy at some Fermi level by over 0.1 eV in 11, in r²SCAN's first supercell. The median of those falls was 0.4 eV (17% of the gap), and the largest 1.9 eV. Counting unstable charges too, 27 of 424 states fell by over 0.1 eV. This record's values include no such further random structures.", "To scale any error here, 0.1 eV is 5.4% of this crystal's gap in HSE06. The tests and other runs of ours that the methods' notes cite mostly used earlier builds of the programs."], "on r²SCAN+rVV10": ["Aligned by the mean electrostatic potential, HSE06's valence-band top lies 0.30 eV below r²SCAN+rVV10's, and its conduction-band bottom 0.20 eV above r²SCAN+rVV10's, whose gap is 1.35 eV with the supercell's settings. Unless it is said below, a deep level stays put while those edges move, so its depth changes by that edge's shift.", "With r²SCAN+rVV10, VASP also relaxed the states that are stable or nearly so in a larger supercell, of 108 atoms whose images lie 13.9 Å apart, and corrected them likewise. That changed their energies by +0.11 eV at +2, −0.01 eV at 0, −0.03 eV at −1 and −0.26 eV at −2. In that cell they and the perfect crystal were last relaxed with four k-points in place of one, which by itself changed their energies by up to 0.01 eV. The results include those changes, while the structures and the relaxation that follows a capture are the first cell's. Any other charge takes the change of the nearest one that was repeated. Counting from the valence-band top, the first cell alone gave (0/−1) at 0.81 eV; (−1/−2) at 1.17 eV. A still larger cell might move (−1/−2) by up to as much again, either way.", "No positive state was found to be stable in the gap (though the crossing (+2/0) lies only 0.16 eV inside the valence band).", "At a charge of −2, with two unpaired electrons and 77% of the atoms' spin on one Ni, it has 6 S at 2.47 to 2.50 Å, where Hf had 6 S at 2.54 Å. At a charge of −1, with one unpaired electron and 75% of the atoms' spin on one Ni, it has 6 S at 2.33 to 2.56 Å, where Hf had 6 S at 2.54 Å. At a charge of 0, it has 6 S at 2.34 Å, where Hf had 6 S at 2.54 Å.", "At a charge of +2 it or the atoms near it can rearrange, but the best such structure that was found misses being stable by 0.32 eV where it comes nearest: it has 6 S at 2.27 to 2.39 Å, where Hf had 6 S at 2.54 Å, and lies 0.4 Å off the site, and two S have formed a bond of 2.26 Å.", "At a charge of −2 the defect can capture a hole from the valence-band top, which frees 0.94 eV. The atoms then move, by 3.7 amu^½ Å in mass-weighted distance, and give 0.54 eV to phonons, so the emission peaks at 0.40 eV. Of that relaxation, 0.23 eV is the correction for the cell's size, mostly for the ions' polarisation beyond it. The motion and its forces are only those within the cell. By the forces that set off that motion, the phonons' mean energy is 22 meV, and so the Huang–Rhys factor is 24. That makes the band 0.26 eV wide at half its height in the cold, and 0.40 eV at 300 K. The two states' parabolas cross 0.07 eV up, which is the classical barrier to capture without light. Any error in HSE06's gap passes into these energies. Stiff modes rule the phonons' mean energy, so the Huang–Rhys factor is a lower bound. This isn't the light of a transition within Ni's own d or f shells, which wasn't calculated. By these energies so much of what the capture frees goes to phonons that it would hardly give light, so its peak and width are only for information. In our tests of an earlier version of this method in GaN, emission peaks were 0.15 to 0.9 eV too low, or 4 to 26% of its gap.", "Where Ni has a partly filled d or f shell, its levels are less sure, since r²SCAN misplaces such a shell.", "With the Fermi level less than 0.15 eV below the conduction-band bottom its energy is below zero, so it would form until it had pushed the Fermi level back.", "The charge −1 is stable by only 0.07 eV, which is within this method's error, so it may not be stable at all.", "The chemical potentials rest on energies at 0 K in r²SCAN+rVV10, by our DFT code, of the elements, the host and any competing phases, each relaxed within its symmetry and searched for lower magnetic states in small cells. Those phases were picked from lists of known and predicted crystals by earlier calculations and learned potentials' estimates, so one may have been missed. Unmeasured cells that seem to be only the host with a little of the guest weren't counted.", "The formation energy depends only on the difference between the two chemical potentials, and other pairs may give the same."], "on HSE06": ["Our DFT code then relaxed the perfect cell and six of the defect's structures in HSE06, on the same lattice but without dispersion forces. The perfect cell's atoms moved by up to 0.01 Å, which gained 0.01 eV, and the defect's structures were given the same moves beforehand. The valence-band top and the gap of 1.86 eV are HSE06's by our DFT code for the crystal's own cell, whose atoms were relaxed likewise, but on a k-mesh and with its symmetry kept. That widened the gap by 0.01 eV.", "At each structure's end our DFT code searched for a lower electronic state, with the net spin free. The atoms were held in that search, so it can miss a state that is lower only once they have moved. For the states that count it found none more than 0.03 eV lower.", "At a charge of 0 the defect was also relaxed from the structure and spin that it has in DD-RSH-CAM, which gave no clearly lower state that it holds tightly.", "With r²SCAN+rVV10, VASP also relaxed the states that are stable or nearly so in a larger supercell, of 108 atoms whose images lie 13.9 Å apart, and corrected them likewise. That changed their energies by +0.11 eV at +2, −0.01 eV at 0, −0.03 eV at −1 and −0.26 eV at −2. In that cell they and the perfect crystal were last relaxed with four k-points in place of one, which by itself changed their energies by up to 0.01 eV. HSE06 wasn't run in that cell, and its energies at those charges are given the same changes. A still larger cell might move a level by up to as much again, either way. Any other charge takes the change of the nearest one that was repeated.", "As the Fermi level rises through the gap, the defect's charge goes from 0 to −1, then −2. (0/−1) lies 0.50 eV above the valence-band top and 1.37 eV below the conduction-band bottom. (−1/−2) lies 0.66 eV above the valence-band top and 1.20 eV below the conduction-band bottom. No positive state was found to be stable in the gap (though the crossing (+1/0) lies only 0.14 eV inside the valence band).", "Counting from the valence-band top, the study from r²SCAN+rVV10's energies, in HSE06's gap of 1.85 eV on r²SCAN's structure, has (0/−1) at 0.79 eV; (−1/−2) at 0.94 eV.", "At a charge of −2, with two unpaired electrons and 77% of the atoms' spin on one Ni, it has 6 S at 2.51 Å, where Hf had 6 S at 2.55 Å. At a charge of −1, with one unpaired electron and 70% of the atoms' spin on one Ni, it has 6 S at 2.34 to 2.58 Å, where Hf had 6 S at 2.55 Å. At a charge of 0, it has 6 S at 2.33 Å, where Hf had 6 S at 2.55 Å.", "At a charge of +2 it can rearrange, but the best such structure that was found misses being stable by 0.46 eV where it comes nearest: it has 6 S at 2.24 to 2.36 Å, where Hf had 6 S at 2.55 Å, and lies 0.4 Å off the site, and 2 S atoms have moved 0.7 Å towards the defect's site, and two S have formed a bond of 2.18 Å.", "The defect's own relaxation in HSE06 gained 0.07 eV at +2, 0.08 eV at +1, 0.03 eV at 0, 0.02 eV at −1 and 0.03 eV at −2.", "At a charge of −1 the defect can capture an electron from the conduction-band bottom, which frees 1.20 eV. The atoms then move, by 3.9 amu^½ Å in mass-weighted distance, and give 0.58 eV to phonons, so the emission peaks at 0.62 eV. Of that relaxation, 0.17 eV is the correction for the cell's size, mostly for the ions' polarisation beyond it. The motion and its forces are only those within the cell. By the forces that set off that motion, the phonons' mean energy is 30 meV, and so the Huang–Rhys factor is 20. That makes the band 0.31 eV wide at half its height in the cold, and 0.43 eV at 300 K. The two states' parabolas cross 0.16 eV up, which is the classical barrier to capture without light. Any error in HSE06's gap passes into these energies. Stiff modes rule the phonons' mean energy, so the Huang–Rhys factor is a lower bound. This isn't the light of a transition within Ni's own d or f shells, which wasn't calculated. This hybrid's light, as it's calculated here, wasn't checked against measurement.", "Where Ni has a partly filled d or f shell, its levels are less sure, since its starting structures and spins come from semilocal functionals, and a hybrid too can misplace such a shell.", "The charge −1 is stable by only 0.08 eV, which is within this method's error, so it may not be stable at all."], "on DD-RSH-CAM": ["Our DFT code then relaxed the perfect cell and seven of the defect's structures in DD-RSH-CAM, on the same lattice but without dispersion forces. The perfect cell's atoms moved by up to 0.01 Å, which gained 0.02 eV, and the defect's structures were given the same moves beforehand. The valence-band top and the gap of 2.07 eV are DD-RSH-CAM's by our DFT code for the crystal's own cell, whose atoms were relaxed likewise, but on a k-mesh and with its symmetry kept. That hardly changed the gap. DD-RSH-CAM's share of exact exchange falls from 100% at short range to 13% at long range, which is the inverse of the crystal's electronic permittivity, and is half way between at 0.4 Å. Where a band edge is made of d levels whose shell isn't full, DD-RSH-CAM's gap can be far too wide: by 1 to 3 eV in the monoxides from MnO to NiO (Liu et al., 2020, J. Phys.: Condens. Matter 32, 015502). In our tests it is 0.7 eV too wide in TiO₂, whose shell is empty, and in LiCoO₂, whose cobalt has no moment, it is 6.5 eV where HSE06 gives 4.2.", "At each structure's end our DFT code searched for a lower electronic state, with the net spin free. The atoms were held in that search, so it can miss a state that is lower only once they have moved. At a charge of +2 it found a state 1.46 eV lower, with a net moment of 0.0 μB, which isn't counted, since a carrier is in a band or a wide orbital there, which gains too much by exchange with itself in so small a cell. At a charge of 0 the state that counts is that search's, with opposed moments and no net spin, and lies 1.44 eV below the state with no net spin from which the search began, which is part of its gain on relaxing.", "At a charge of +1 the defect was also relaxed from the structure and spin that it has in HSE06, which gave no clearly lower state that it holds tightly. At a charge of 0 the defect was also relaxed from the structure and spin that it has in HSE06, which gave no clearly lower state that it holds tightly.", "With r²SCAN+rVV10, VASP also relaxed the states that are stable or nearly so in a larger supercell, of 108 atoms whose images lie 13.9 Å apart, and corrected them likewise. That changed their energies by +0.11 eV at +2, −0.01 eV at 0, −0.03 eV at −1 and −0.26 eV at −2. In that cell they and the perfect crystal were last relaxed with four k-points in place of one, which by itself changed their energies by up to 0.01 eV. DD-RSH-CAM wasn't run in that cell, and its energies at those charges are given the same changes. A still larger cell might move a level by up to as much again, either way. Any other charge takes the change of the nearest one that was repeated.", "As the Fermi level rises through the gap, the defect's charge goes from 0 to −1, then −2. (0/−1) lies 0.37 eV above the valence-band top and 1.70 eV below the conduction-band bottom. (−1/−2) lies 0.39 eV above the valence-band top and 1.68 eV below the conduction-band bottom. No positive state was found to be stable in the gap.", "Counting from the valence-band top, the study from r²SCAN+rVV10's energies, in HSE06's gap of 1.9 eV, has (0/−1) at 0.79 eV; (−1/−2) at 0.94 eV. That puts (0/−1) 1.07 eV and (−1/−2) 0.92 eV below HSE06's conduction-band bottom.", "At a charge of −2, with two unpaired electrons and 88% of the atoms' spin on one Ni, it has 6 S at 2.54 Å, where Hf had 6 S at 2.55 Å. At a charge of −1, with one unpaired electron and 67% of the atoms' spin on one Ni, it has 6 S at 2.43 to 2.59 Å, where Hf had 6 S at 2.55 Å. At a charge of 0, it has 6 S at 2.41 to 2.48 Å, where Hf had 6 S at 2.55 Å.", "In DD-RSH-CAM some of the charge is in a band at a charge of +1, so that state is left out.", "The defect's own relaxation in DD-RSH-CAM gained 0.05 eV at +2, 1.46 eV at 0, 0.16 eV at −1 and 0.06 eV at −2.", "At a charge of −1 the defect can capture an electron from the conduction-band bottom, which frees 1.68 eV. The atoms then move, by 3.8 amu^½ Å in mass-weighted distance, and give 0.40 eV to phonons, so the emission peaks at 1.28 eV. Of that relaxation, 0.17 eV is the correction for the cell's size, mostly for the ions' polarisation beyond it. The motion and its forces are only those within the cell. By the forces that set off that motion, the phonons' mean energy is 26 meV, and so the Huang–Rhys factor is 16. That makes the band 0.24 eV wide at half its height in the cold, and 0.35 eV at 300 K. The two states' parabolas cross 1.0 eV up, which is the classical barrier to capture without light. Any error in DD-RSH-CAM's gap passes into these energies. Stiff modes rule the phonons' mean energy, so the Huang–Rhys factor is a lower bound. This isn't the light of a transition within Ni's own d or f shells, which wasn't calculated. This hybrid's light, as it's calculated here, wasn't checked against measurement.", "Where Ni has a partly filled d or f shell, its levels are less sure, since its starting structures and spins come from semilocal functionals, and a hybrid too can misplace such a shell.", "These further numbers aren't settled. A state at a charge of +1 isn't counted, since some of the charge is in a band. If it is counted, then by DD-RSH-CAM's own states, at +2, +1, 0, −1 and −2, (+1/−2) lies 0.44 eV above the valence-band top. The energy of so spread a hole depends on the cell. At its one k-point, the perfect crystal's highest filled level lies 0.21 eV below the valence-band top, and the hole gains up to 0.23 eV by exchange with itself.", "The charge −1 is stable by only 0.01 eV, which is within this method's error, so it may not be stable at all.", "The search can miss holes that are trapped on separate anions, and the hybrid was given a further start for them only where its notes say so, on one choice of atoms. So a state with several holes may lie lower than any here, by some tenths of an eV or more, which would move or add levels on the valence band's side."]}, "run_times": ["HSE06 single point, with a search for lower states, in our DFT code, 2 runs (54 atoms): 315 to 514 s each on 8 vCPUs (AMD EPYC).", "HSE06 relaxation, with a search for lower states, in our DFT code, 7 runs (54 atoms): 181 to 2,684 s each on 8 vCPUs (AMD EPYC, Intel Xeon).", "HSE06 band edges of the host in our DFT code, 2 runs (3 atoms): 8 to 14 s each on 16 vCPUs (AMD EPYC, Intel Xeon).", "HSE06 relaxation of the host's own cell in our DFT code (3 atoms): 13 s on 8 vCPUs (Intel Xeon).", "DD-RSH-CAM single point, with a search for lower states, in our DFT code, 2 runs (54 atoms): 474 to 1,897 s each on 8 vCPUs (AMD EPYC, Intel Xeon).", "DD-RSH-CAM relaxation, with a search for lower states, in our DFT code, 8 runs (54 atoms): 589 to 5,787 s each on 8 vCPUs (AMD EPYC, Intel Xeon).", "DD-RSH-CAM band edges of the host in our DFT code, 2 runs (3 atoms): 10 to 20 s each on 16 vCPUs (AMD EPYC, Intel Xeon).", "DD-RSH-CAM relaxation of the host's own cell in our DFT code (3 atoms): 11 s on 8 vCPUs (AMD EPYC).", "HSE06 single point of a reference in our DFT code, 2 runs (1 to 2 atoms): 94 to 97 s each on 8 vCPUs (AMD EPYC, Intel Xeon).", "r²SCAN+rVV10 single point, with a search for lower states, in our DFT code, 4 runs (54 atoms): 73 to 296 s each on 8 vCPUs (AMD EPYC, Intel Xeon).", "r²SCAN+rVV10 single point of a reference in our DFT code, 2 runs (1 to 2 atoms): 5 to 21 s each on 8 vCPUs (AMD EPYC, Intel Xeon).", "G₀W₀ of the host in our DFT code (3 atoms): 26 s on 16 vCPUs (Intel Xeon).", "G₀W₀ of a doped supercell in our DFT code (54 atoms): 133 s on 16 vCPUs (Intel Xeon)."]}